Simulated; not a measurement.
{"fragment": "H2", "formula": "H2", "covered_by": "(Cp)*, 2 in the cell, or 1.3 a nm²", "abbreviations": {"Cp": "cyclopentadienyl, C5H5"}, "face": "Rh(111)", "about": "Part of a network of reactions for the thermal atomic layer deposition of Rh on itself. The slab was cut from the crystal at rev-vdW-DF2's lattice (a = 3.811 Å), and is 6.6 Å thick, with its lowest 50% of atoms held. In rev-vdW-DF2's tests of this slab with Cl, CO and an adatom, a finer k-mesh than the energies' moved an energy of adsorption by up to 0.01 eV (0.6%), a wider cell (where the site was the same) by 0.04 eV (2.1%), and more held layers by 0.06 eV (3.0%), where the percentages are of those energies' mean size. The clean slab has no moment in rev-vdW-DF2, but r²SCAN+rVV10 has a magnetic state that is 3 meV an atom lower, which isn't used.", "method": "Plane-wave PAW DFT in our DFT code. rev-vdW-DF2 made the structures and vibrations, from starts that learned potentials proposed, and r²SCAN+rVV10, optB88-vdW and RPBE are single points on those structures. optB88-vdW is close kin to rev-vdW-DF2, so their agreement shows little. RPBE has no dispersion, so it binds large fragments too weakly, to the slab and to each other. A star marks what is adsorbed. Energies are electronic, with no zero-point energy unless they say so. PET-MAD ran with D3 dispersion. The slab is Rh100, with its lowest 50 atoms held, in a cell of 1.57 nm² by 25 Å, with a dipole correction. Its k-mesh is 2×2 shifted for structures and 3×3 for energies, which are extrapolated from a Gaussian smearing of 0.2 eV. Each energy had a search for lower electronic states. rev-vdW-DF2's also tested for a magnet, and the other methods have spin only where it found one. In a bond or a structure the slab's atoms are marked (s) and the layer's (l), and z is from the slab's highest atom under the layer alone. Atoms count as bonded within 1.22 times the sum of their covalent radii plus 0.1 Å, and hollows of different stacking aren't told apart. Wavenumbers are with the slab held still, so by the reduced mass the stretch of a bond to one of its atoms is too low, by up to about half where that atom is much the lighter. The layer is held still too, so the stretch of a heavy atom's bond to one of its light atoms can be several times too low. The layer's copies are spectators, and whatever the equation names is added to them. Every structure has that same count, which stay whole on the slab but are arranged anew, and its energy is taken against the layer alone, as its own search arranged it, which needn't be the lowest way. What is added can squeeze the spectators into the rest of a small cell, which can cost more than on a wide face at this coverage. Only a metal atom that is added, bare or in a complex, may bond to spectators, and not if one of its ligands is their like. Any other bond to one counts as another species, and so as another step. Whether such a layer would form, or last at a process's temperature, isn't tested here.", "the_layer_alone_in_rev-vdW-DF2": {"copies_by_their_bonds": {"C to 1 Rh (×5)": 2}}, "known_errors": ["Against 9 binding energies of H, O and small molecules on Ru, Rh and Ir, derived from measurements, the mean absolute error was 0.33 eV (29% of the mean size) in rev-vdW-DF2, 0.49 (43%) in r²SCAN+rVV10, 0.33 (29%) in optB88-vdW and 0.29 (25%) in RPBE. In rev-vdW-DF2, all of them were too strong. RPBE's error is mostly that of NH₃ and two alkanes, which it binds too weakly or not at all. In rev-vdW-DF2, 7 differences between them of over 0.2 eV (0.61 on average) were 25% off, and 100% had the right sign. So rev-vdW-DF2 missed our pass mark (0.2 eV and 25%, with differences under 50% off and 85% right in sign). Trends between faces are barely tested. No measured case had a halogen, a precursor or a large ligand, or was on Mo or a compound.", "That check is of clean faces. Among spectators only two values were checked, water's binding among O on Ru and CO's barrier to burning among O on Rh (with 0.44 of a layer, against the measured 0.5), and the mean absolute error was 0.18 eV (20% of the mean size) in rev-vdW-DF2, 0.33 (37%) in r²SCAN+rVV10, 0.18 (21%) in optB88-vdW and 0.27 (30%) in RPBE. These are too few for a pass.", "A lower arrangement may exist. A fragment that is no step's reactant has seldom had such a start.", "Of 161 random states and tops on covered faces, a search twice as long from another seed found one lower by over 0.1 eV for 29 (18%), by 1.12 eV at most, and only a higher one for 25. It found one for 1 of the 2 that had none.", "In 14 random cases with no spin in the narrower cells, VASP's r²SCAN+rVV10 gave the saddles' heights over their two ends within 0.008 eV of this program's on average (1.0% of their mean size), and 0.04 eV at worst."], "search": "The learned potential PET-MAD relaxed 56 starts, and then 32 changes to the lowest. The starts brought the free molecule down onto the layer or into a hole in it, or took its poses from the clean face, so a lower form may lie behind a barrier. Some were set aside, as it broke up (28 starts). Another learned potential relaxed the lowest again. DFT relaxed 5 of the proposed structures.", "reaction": "H2(g) → H2*", "its_energy_eV": {"covered": {"rev-vdW-DF2": -0.4, "r²SCAN+rVV10": -0.59, "optB88-vdW": -0.33, "RPBE": -0.13, "range": "0.46 eV, 127% of their mean size (0.26 eV without RPBE)", "signs": "agree"}, "clean": {"rev-vdW-DF2": -0.47, "r²SCAN+rVV10": -0.65, "optB88-vdW": -0.39, "RPBE": -0.22}}, "rise_from_the_clean_face_eV": {"rev-vdW-DF2": 0.06, "r²SCAN+rVV10": 0.07, "optB88-vdW": 0.06, "RPBE": 0.09, "range": "0.03 eV, of values near zero (0.01 eV without RPBE)", "signs": "agree"}, "entrance": "PET-MAD pressed the molecule through the layer onto the slab and lifted it off in several ways, and DFT relaxed only the highest point of the lowest one or two, with the height of its centre held and springs that keep its bonds from stretching far, which can raise it. A point whose layer then moved by over 0.8 Å is passed over, so the easiest way in may be lower. It lay 4.2 Å from the slab, and at -0.06 eV against the free molecule in rev-vdW-DF2. So no clear barrier over the gas was seen, but the potential may hide one further in.", "in_rev-vdW-DF2": {"bonded": "H to 1 Rh (×2)", "bonded_on_the_clean_face": "H to 1 Rh (×2)", "bonds_to_the_slab_Å": {"H1–Rh(s)": [1.66], "H2–Rh(s)": [1.66]}, "own_bonds_Å": {"H1–H2": 0.97}, "bader_charge_e": -0.01, "bader_charges_e": {"H1": -0.01, "H2": -0.01}, "work_function_eV": {"the_layer_alone": 4.38, "with_it": 4.3}, "wavenumbers_cm-1": "201 246 347 650 1814 2123", "to_the_nearest_spectators_Å": ["H1–H(l) 2.67", "H1–H(l) 3.56"], "structure_Å": "H1 0.00 0.00 1.54; H2 0.82 -0.52 1.57; Rh(s) 0.42 -0.34 -0.03; H(l) -0.98 -2.29 2.49; H(l) -1.67 3.02 2.38"}, "notes": ["Some of the clean face's values are from a cell of another width."], "doubts": ["Some of these results are doubtful; see the notes after them."], "notes_on_the_results": {"doubts": ["On PET-MAD 28 of 56 starts of H2* broke up, so it may split where it reaches the slab, as most of those starts put it in a ready hole in the layer. Its state is only the lowest that stayed whole.", "On PET-MAD 30 of 40 starts of H2* on the clean face broke up, so it may split as it lands. Its state is only the lowest that stayed whole."]}, "run_times": ["a search for a fragment's layers with the learned potential PET-MAD (160 atoms): 1,438 s on 16 vCPUs (AMD EPYC).", "anneals by molecular dynamics, and relaxations with a learned potential, and not DFT (120 atoms): 133 s on one shared H100.", "relaxations with a learned potential, and not DFT, 2 runs (120 to 122 atoms): 1 s each on one shared H100.", "rev-vdW-DF2 relaxation of a slab in our DFT code, 9 runs (120 to 122 atoms): 124 to 812 s each on 16 vCPUs (AMD EPYC, Intel Xeon).", "rev-vdW-DF2 single point on a slab in our DFT code, with a search for lower electronic states, 4 runs (120 to 122 atoms): 139 to 1,366 s each on 16 vCPUs (AMD EPYC, Intel Xeon).", "a search for a fragment's poses with the learned potential PET-MAD (102 atoms): 311 s on 16 vCPUs (AMD EPYC).", "a search for a fragment's poses among spectators with the learned potential PET-MAD (122 atoms): 1,127 s on 16 vCPUs (Intel Xeon).", "r²SCAN+rVV10 single point on a slab in our DFT code, with a search for lower electronic states, 3 runs (120 to 122 atoms): 460 to 1,160 s each on 16 vCPUs (AMD EPYC, Intel Xeon).", "optB88-vdW single point on a slab in our DFT code, with a search for lower electronic states, 3 runs (120 to 122 atoms): 96 to 179 s each on 16 vCPUs (AMD EPYC).", "RPBE single point on a slab in our DFT code, with a search for lower electronic states, 3 runs (120 to 122 atoms): 84 to 158 s each on 16 vCPUs (AMD EPYC).", "rev-vdW-DF2 force constants of an adsorbate by finite differences in our DFT code (122 atoms): 376 s on 16 vCPUs (AMD EPYC).", "rev-vdW-DF2 relaxation with a molecule's height held in our DFT code, with the learned potential PET-MAD choosing the steps, 2 runs (122 atoms): 104 to 130 s each on 16 vCPUs (AMD EPYC)."]}